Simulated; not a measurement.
{"formula": "GdFeO3", "space_group": "Pnma", "property": "electric field gradients and quadrupole couplings", "method": {"name": "r²SCAN+U (U = 2.5 eV on Fe)", "program": "dft", "known_error": "In our tests on 74 crystals, none a known magnet or with a U, 83 quadrupole couplings lay typically 10% from the measured ones, but small ones can be far off, and in four salts with nearly degenerate d orbitals Fe's Mössbauer splittings were mostly 1.6 to 3 times too large."}, "notes": ["The gradients are for atoms at rest. Vzz is the tensor's principal value of largest size. A coupling is the size of eQVzz/h, for the isotope's tabulated quadrupole moment Q (Stone, IAEA, INDC(NDS)-0833, 2021). A site's number counts its element's sites in the structure's order.", "Spin–orbit coupling is left out, which can move the gradients at and beside Gd. In our tests it moved some heavy elements' by next to nothing, and Bi's in Bi₂Se₃ by over half.", "The gradient at Gd is less sure than the known error says: in our tests on three metals, Gd's was 0.4 to 1.6 times the measured one.", "The gradients are those of the magnetic state, whose order, uneven filling of the orbitals or slight distortion can give a site a gradient or an asymmetry that the structure's symmetry forbids. Where it makes a site's atoms differ, the largest is given. An NQR line leaves out the hyperfine field of that order, which would split it.", "The remaining notes are on the crystal's structure and ground state.", "In our tests on oxides, the gap in r²SCAN with a U missed measured ones by 0.5 eV on average, and was about as often too wide as too narrow.", "r²SCAN+U can choose the wrong magnetic order, or give one to a crystal that really has none."], "caution": "The crystal's structure or ground state is in some doubt; see the notes after the results.", "structure": {"cell": {"a": 5.619, "b": 7.684, "c": 5.347}, "sites": [["Gd", "4c", 0.0638, 0.25, 0.4831], ["Fe", "4a", 0, 0, 0], ["O", "4c", 0.4653, 0.25, 0.6039], ["O", "8d", 0.1987, 0.554, 0.6967]], "relaxed_in": "r²SCAN+U (U = 2.5 eV on Fe)", "starting_structure": "a measured one from the Crystallography Open Database"}, "values": {"sites": {"Gd": {"Vzz_1e21_V_per_m2": -14.3, "asymmetry": 0.22, "isotope": "155Gd", "quadrupole_coupling_size_MHz": 440, "highest_NQR_line_MHz": 222}, "Fe": {"Vzz_1e21_V_per_m2": 1.29, "asymmetry": 0.63}, "O1": {"Vzz_1e21_V_per_m2": 4.13, "asymmetry": 0.2, "Vzz_axis": "along b", "isotope": "17O", "quadrupole_coupling_size_MHz": 2.56, "highest_NQR_line_MHz": 0.761}, "O2": {"Vzz_1e21_V_per_m2": 4.05, "asymmetry": 0.61, "Vzz_axis": "at 19° to its shortest bond (to Fe)", "isotope": "17O", "quadrupole_coupling_size_MHz": 2.51, "highest_NQR_line_MHz": 0.707}}}, "ground_state": {"method": "r²SCAN+U", "program": "dft", "energy_above_hull_meV_per_atom": 0, "magnetic_order": "antiferromagnetic", "kind_of_order_is_decided_in_this_method": false}, "notes_on_the_results": {"notes": ["By Löwdin's projections, O1's p orbital along the axis of Vzz holds 1.66 electrons, and the two across it 1.71 each on average; O2's p orbital along the axis of Vzz holds 1.66 electrons, and the two across it 1.72 each on average. These counts move charge from anions to cations, so they compare only between sites with like neighbours, and to about 0.03 electron. In our tests an imbalance of under 0.2 electron followed the gradient poorly.", "The remaining notes are on the crystal's structure and ground state.", "Learned potentials relaxed some other structures of this formula and put them higher, and DFT didn't calculate them, so one may still be lower.", "The magnetic order is undecided, since the lowest states are too close to rank with confidence."]}, "run_times": {"this_property": ["r²SCAN+U single point with electric field gradients (20 atoms, 180 k-points, spin-polarised): 77 s on 16 vCPUs (AMD EPYC).", "r²SCAN+U single point (20 atoms, 180 k-points, spin-polarised): 1.9 min on 16 vCPUs (AMD EPYC).", "Together these used 51 vCPU-minutes."]}}